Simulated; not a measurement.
{"formula": "NaInNpBr6", "space_group": "P-31c", "property": "lattice thermal conductivity", "of": {"temperature_K": 300}, "method": {"name": "harmonic phonons by finite displacements in r²SCAN+rVV10", "program": "Our DFT code for the forces and phonopy 4.13 for the interpolation, with our own scripts for the force constants and sums", "known_error": "In our tests of r²SCAN, 11 of 136 crystals with a measured structure had an imaginary mode, and in 7 crystals whose lowest mode was at 20i to 73i cm⁻¹, VASP's lay within 9 cm⁻¹ of it."}, "notes": ["The vibrations are calculated without spin–orbit coupling, which can shift them with such heavy atoms.", "We haven't tested the vibrations of any compound of Np, Pu, Am or Cm against measurement.", "The remaining notes are on the crystal's structure and ground state.", "A partly filled 5f shell has several states in r²SCAN, and a calculation can end in one that is up to 0.1 eV per atom above the lowest, with another gap and another ranking of the magnetic orders.", "The ground state's moments on neptunium are the spins alone, without the orbital moments that spin–orbit coupling brings. The real moments on neptunium, and their order, may be quite different, or they may vanish.", "r²SCAN puts the filled 5f levels of neptunium too high and the empty ones too low, so the real gap may be much wider than r²SCAN's, as it was by 1.5 to 2 eV in our tests of three dioxides.", "r²SCAN+rVV10 can choose the wrong magnetic order, or give one to a crystal that really has none."], "caution": "Some of these results are doubtful; see the notes after them.", "values": {"conductivity_W_per_m_K": null}, "structure": {"cell": {"a": 7.363, "c": 13.378}, "sites": [["Na", "2c", "1/3", "2/3", 0.25], ["In", "2b", 0, 0, 0], ["Np", "2d", "2/3", "1/3", 0.25], ["Br", "12i", 0.0162, 0.3703, 0.63]], "relaxed_in": "r²SCAN+rVV10", "starting_structure": "a calculated one from the Alexandria database"}, "ground_state": {"method": "r²SCAN+rVV10", "program": "our DFT code", "energy_above_hull_meV_per_atom": 107, "magnetic_order": "ferromagnetic", "kind_of_order_is_decided_in_this_method": false}, "notes_on_the_results": {"notes": ["No conductivity was calculated, since the Boltzmann equation needs every phonon to be real.", "There are imaginary modes at 2 of the 4 wavevectors that were calculated. The lowest calculated mode is 9i cm⁻¹ at Γ. It has 73% of its kinetic energy on Br and 24% on In. In moves furthest. So the crystal would probably distort at 0 K, unless zero-point motion prevents it. Heat can make such a structure stable, which harmonic phonons can't show.", "The remaining notes are on the crystal's structure and ground state.", "The magnetic order is undecided, since the lowest states are too close to rank with confidence.", "The gap depends on the order: in r²SCAN+rVV10 and on the same k-points, another state, with opposed spins and no net moment, has a gap that is 0.11 eV wider."]}, "run_times": {"this_property": ["Our DFT code, r²SCAN+rVV10 single point, 47 runs (spin-polarised): from 96 s (18 atoms, 144 k-points) to 1.8 h (36 atoms, 72 k-points) on 16 vCPUs, summing to 28 h.", "Our DFT code, r²SCAN+rVV10 single point (36 atoms, 72 k-points, spin-polarised): 78 min on 32 vCPUs (Intel Xeon).", "Our DFT code, PBEsol+U single point, 4 runs (18 atoms, spin-polarised): from 19 s (12 k-points, light settings) to 38 s (18 k-points) on 4 vCPUs (Intel Xeon), summing to 1.9 min.", "Our DFT code, PBEsol+U single point (18 atoms, 96 k-points, spin-polarised): 22 s on 16 vCPUs (Intel Xeon).", "Our DFT code, PBEsol+U search for the lowest filling of the orbitals, 2 runs (18 atoms, 2×2×2 k-mesh, spin-polarised, light settings): 13 to 90 s each on 4 vCPUs (Intel Xeon).", "Our DFT code, PBEsol+U relaxation, 2 runs (18 atoms, spin-polarised): 37 s (75 k-points, 2 steps) and 90 s (48 k-points, 8 steps) on 16 vCPUs (Intel Xeon).", "Our DFT code, PBEsol+U single point with band energies, 2 runs (18 atoms, 75 k-points, spin-polarised): 15 s (bands at 21 k-points) and 36 s (bands at 36 k-points) on 16 vCPUs.", "Our DFT code, PBEsol+U DFPT permittivity and Born charges with their ground state (18 atoms, 48 k-points, 288-point k-mesh for the field's response in a reduced basis, spin-polarised): 5.5 min on 32 vCPUs (Intel Xeon).", "phonopy, phonon spectrum and thermal properties from given force constants (18 atoms): 8 s on 4 vCPUs (Intel Xeon).", "phonopy, phonon density of states from given force constants (18 atoms): 3 s on 4 vCPUs (Intel Xeon).", "Together these used 498 vCPU-hours."]}}